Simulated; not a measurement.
{"formula": "CsBeAsO4", "space_group": "Pna2_1", "property": "dielectric response", "method": {"name": "r²SCAN perturbation theory, at 0 K", "program": "dft", "known_error": "In our tests against measurements, in r²SCAN, electronic permittivities of main-group and closed-shell compounds were typically 4% too high (65 crystals), and static ones under 20 were 4% off (85, mostly measured at room temperature)."}, "notes": ["The indices and the reflectance, at normal incidence, hold well below the gap and above the vibrations, and the polarisability is by Clausius and Mossotti's relation. A single permittivity is a mean over directions, and the single index and the reflectance follow from the mean electronic permittivity. The principal indices are listed lowest first, and the birefringence is their spread.", "Tensors have x along a and y in the plane of a and b, and a Born tensor is that of the atom at its site's listed position, with a row for each direction of the field. An element's sites are numbered in the structure's order.", "The listed frequencies are harmonic, at Γ and transverse, with each degenerate set given once. Stability away from Γ wasn't calculated.", "The static permittivity is for a cell that keeps its shape, so it leaves out any part from a piezoelectric strain.", "The remaining notes are on the crystal's structure and ground state.", "The gap in r²SCAN is typically 20 to 30% too narrow, by our tests."], "caution": "Some of these results are doubtful; see the notes after them.", "values": {"static_permittivity": 6.73, "electronic_permittivity": 2.76, "ionic_permittivity": 3.97, "refractive_index": 1.66, "principal_refractive_indices": [1.657, 1.662, 1.666], "birefringence": 0.008, "reflectance_below_the_gap": 0.062, "electronic_polarisability_Å3_per_formula_unit": 9.5, "static_permittivity_tensor": [[7.1, 0, 0], [0, 6.6, 0], [0, 0, 6.5]], "electronic_permittivity_tensor": [[2.76, 0, 0], [0, 2.75, 0], [0, 0, 2.77]], "born_charges_e": [{"site": "Cs", "mean": 1.35, "tensor": [[1.54, -0.02, 0.01], [0.04, 1.19, 0.05], [0, 0.06, 1.33]]}, {"site": "Be", "mean": 2.18, "tensor": [[2.17, -0.18, -0.07], [-0.04, 2.18, 0.3], [-0.01, -0.3, 2.19]]}, {"site": "As", "mean": 3.4, "tensor": [[3.38, 0.28, -0.05], [0.11, 3.4, -0.09], [0, 0.06, 3.42]]}, {"site": "O1", "mean": -1.77, "tensor": [[-2.75, 0.03, -0.01], [0.06, -1.2, 0.05], [-0.02, 0, -1.36]]}, {"site": "O2", "mean": -1.71, "tensor": [[-1.36, 0.06, -0.03], [0.07, -1.64, -0.6], [-0.04, -0.47, -2.12]]}, {"site": "O3", "mean": -1.71, "tensor": [[-1.38, -0.1, -0.09], [-0.08, -1.57, 0.5], [-0.09, 0.59, -2.18]]}, {"site": "O4", "mean": -1.75, "tensor": [[-1.6, 0.86, -0.03], [0.69, -2.36, -0.07], [-0.08, 0.06, -1.29]]}], "infrared_active_frequencies_cm-1": [38, 53, 56, 58, 61, 66, 76, 86, 86, 90, 94, 109, 116, 117, 150, 161, 172, 181, 192, 221, 222, 236, 252, 272, 296, 299, 316, 335, 350, 350, 364, 375, 392, 409, 416, 426, 433, 459, 465, 626, 626, 637, 655, 660, 665, 677, 686, 693, 830, 830, 831, 845, 848, 866, 871, 932, 936, 946, 994, 1001], "permittivity_that_each_adds": [0.03, 0.01, 0.03, 0.25, 0.02, 0.06, 0.0, 0.66, 0.38, 0.38, 0.01, 0.05, 0.03, 0.0, 0.01, 0.0, 0.0, 0.0, 0.0, 0.01, 0.05, 0.0, 0.03, 0.05, 0.07, 0.0, 0.07, 0.01, 0.16, 0.09, 0.08, 0.18, 0.0, 0.03, 0.04, 0.06, 0.05, 0.03, 0.06, 0.14, 0.04, 0.0, 0.11, 0.02, 0.08, 0.0, 0.0, 0.05, 0.01, 0.16, 0.0, 0.01, 0.15, 0.14, 0.0, 0.0, 0.01, 0.0, 0.0, 0.03], "other_optical_frequencies_cm-1": [17, 66, 71, 82, 107, 188, 212, 245, 268, 293, 328, 379, 399, 425, 640, 682, 711, 830, 873, 949, 964], "highest_polar_longitudinal_frequency_cm-1": 1030}, "structure": {"cell": {"a": 9.412, "b": 8.846, "c": 5.167}, "sites": [["Cs", "4a", 0.0061, 0.1826, 0], ["Be", "4a", 0.1706, 0.405, 0.4993], ["As", "4a", 0.1742, 0.5858, 0.9977], ["O", "4a", -0.0001, 0.6225, 0.9823], ["O", "4a", 0.2228, 0.4464, 0.7921], ["O", "4a", 0.2239, 0.538, 0.3003], ["O", "4a", 0.2416, 0.2445, 0.4081]], "relaxed_in": "r²SCAN", "starting_structure": "a measured one from the Crystallography Open Database"}, "ground_state": {"method": "r²SCAN", "program": "dft", "energy_above_hull_meV_per_atom": 0, "magnetic_order": "none"}, "notes_on_the_results": {"notes": ["Of the 3.97 that the ions add to the mean permittivity, 0.66 comes from the vibration at 86 cm⁻¹ (kinetic energy 44% Cs, 31% O and 22% As), 0.38 from that at 90 cm⁻¹ (48% Cs, 25% As and 25% O) and 0.38 from that at 86 cm⁻¹ (58% Cs, 20% As and 20% O). The lowest vibration that adds 0.1 or more is at 58 cm⁻¹ (76% Cs and 16% O), and adds 0.25. The polar vibrations' mean frequency, weighted by what each adds and taken over inverse squares, is 114 cm⁻¹. That leaves out those under 58 cm⁻¹, which together add only 0.07.", "The lowest optical vibration's kinetic energy is 53% O and 38% Cs, and the highest one's 83% O and 11% Be.", "The lowest frequency is too near zero to tell whether the crystal would distort, since for such a vibration a real one under 20 cm⁻¹ can't be told from an imaginary one."]}, "run_times": {"this_property": ["r²SCAN DFPT Γ-point phonons, permittivity and Born charges with their ground state (28 atoms, 24 k-points, further k-points of its own for the field's response): 2.2 min on 16 vCPUs (Intel Xeon)."]}}